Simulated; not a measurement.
{"formula": "MgTiNi2Sb2", "space_group": "I-42d", "property": "lattice thermal conductivity", "of": {"temperature_K": 300}, "method": {"name": "the phonons' Boltzmann equation with three-phonon, four-phonon and isotope scattering, and wave-like tunnelling between branches, on forces from r²SCAN", "program": "The DFT code, phono3py 4.13 and FourPhonon 1.3, with our own scripts for the force constants", "known_error": "In our test of r²SCAN near 300 K on 44 crystals that are bonded in three dimensions, it lay typically 13% above single crystals' measured values and 50% above polycrystals', and one in ten was off by a factor of 2."}, "notes": ["The conductivity is a mean over directions, for the perfect lattice as it is at 0 K, whether or not that survives to this temperature.", "The force constants were fitted to the forces in 118 randomly displaced supercells, with Born charges found by perturbation theory with r²SCAN.", "The strongest bonds set the cubic forces' share, which says little of a loosely held atom.", "The carriers' medians are weighted by the heat that each mode carries, and that of the free path needn't be the product of the other two. These medians follow whichever modes still carry the heat, so more scattering can raise them.", "Branches are counted from the lowest at each wavevector.", "The phonons' mesh has 810 wavevectors, and a listed mode's share of the heat is that of all its equivalent wavevectors together. The modes nearest Γ also stand for the longer waves that the mesh misses, so their shares, and those of the lowest frequencies, depend on the mesh.", "Tunnelling between branches is in the conductivity, and is left out of the shares of the heat and of the medians.", "The crystal is taken as perfectly ordered, and any mixing of its elements on one kind of site, as in a solid solution, would usually lower the conductivity, and greatly if their masses differ widely.", "Wavevectors q are in the reciprocal axes of the conventional cell.", "The values leave out spin–orbit coupling."], "caution": "The crystal's structure or ground state is in some doubt; see the notes after the results.", "structure": {"cell": {"a": 5.952, "c": 11.931}, "sites": [["Mg", "4a", 0, 0, 0], ["Ti", "4b", 0, 0, 0.5], ["Ni", "8d", 0.2689, 0.25, 0.125], ["Sb", "8c", 0, 0, 0.2468]], "relaxed_in": "r²SCAN", "starting_structure": "a calculated one from the Open Quantum Materials Database"}, "values": {"conductivity_W_per_m_K": 11, "conductivity_by_axis_W_per_m_K": {"a": 11, "b": 11, "c": 10}, "isotopically_pure_conductivity_W_per_m_K": 11, "conductivity_in_100_nm_grains_W_per_m_K": 6.1, "conductivity_by_axis_within_one_100_nm_grain_W_per_m_K": {"a": 6.3, "b": 6.3, "c": 5.8}, "frequency_below_which_heat_is_carried_in_100_nm_grains_cm-1": {"50%": 88, "90%": 131}, "percent_of_heat_by_the_lowest_three_branches_in_100_nm_grains": 72, "lattice_thermal_diffusivity_mm2_per_s": 4.9, "isochoric_heat_capacity_MJ_per_m3_K": 2.17, "heat_carriers": {"median_free_path_nm": 61, "median_speed_km_per_s": 3.0, "median_lifetime_ps": 17, "percent_of_heat_capacity_that_carries_half_the_heat": 1.2}, "frequency_below_which_heat_is_carried_cm-1": {"50%": 71, "90%": 116}, "percent_of_heat_by_frequency_cm-1": {"0 to 20": 5, "20 to 40": 17, "40 to 60": 19, "60 to 80": 17, "80 to 100": 18, "100 to 120": 15, "120 to 140": 5, "over 140": 4}, "percent_of_heat_by_branch": {"1": 24, "2": 27, "3": 31, "4": 5, "5": 2, "6": 2, "7 to 36": 9}, "modes_that_carry_the_most_heat": [{"branch": 3, "at": "q = (1/9, 0, 0)", "equivalent_wavevectors": 4, "frequency_cm-1": 34, "speed_km_per_s": 5.4, "lifetime_ps": 69, "percent_of_heat": 3.7}, {"branch": 3, "at": "q = (1/9, 0, 1/5)", "equivalent_wavevectors": 8, "frequency_cm-1": 46, "speed_km_per_s": 5.3, "lifetime_ps": 44, "percent_of_heat": 3.6}, {"branch": 2, "at": "q = (1/9, 0, 0)", "equivalent_wavevectors": 4, "frequency_cm-1": 20, "speed_km_per_s": 3.2, "lifetime_ps": 150, "percent_of_heat": 2.7}, {"branch": 1, "at": "q = (1/9, 0, 0)", "equivalent_wavevectors": 4, "frequency_cm-1": 20, "speed_km_per_s": 3.2, "lifetime_ps": 140, "percent_of_heat": 2.5}, {"branch": 3, "at": "q = (1/9, 1/9, 1/5)", "equivalent_wavevectors": 8, "frequency_cm-1": 57, "speed_km_per_s": 5.2, "lifetime_ps": 34, "percent_of_heat": 2.5}, {"branch": 3, "at": "q = (0, 0, 1/5)", "equivalent_wavevectors": 2, "frequency_cm-1": 31, "speed_km_per_s": 5.5, "lifetime_ps": 95, "percent_of_heat": 2.2}, {"branch": 1, "at": "q = (1/9, 0, 1/5)", "equivalent_wavevectors": 8, "frequency_cm-1": 27, "speed_km_per_s": 3.2, "lifetime_ps": 67, "percent_of_heat": 2.0}, {"branch": 2, "at": "q = (1/9, 0, 1/5)", "equivalent_wavevectors": 8, "frequency_cm-1": 27, "speed_km_per_s": 3.2, "lifetime_ps": 64, "percent_of_heat": 1.9}], "heat_capacity_weighted_anharmonic_linewidth_percent_of_frequency": 0.55, "cubic_forces_at_classical_thermal_displacements_percent_of_harmonic": 15, "four_phonon_percent_of_heat_carrying_phonons_scattering": 3, "tunnelling_percent_of_conductivity": 3}, "measured": ["Measured on MgTi(NiSb)2 (alloy, F-43m): thermal conductivity 5 W/(m K) (295 K, less the electrons' part, total conductivity less Wiedemann-Franz part).", "Measured on MgTi(NiSb)2 (alloy, F-43m): thermal conductivity 2.6 W/(m K) (300 K, less the electrons' part)."], "ground_state": {"method": "r²SCAN", "program": "dft", "energy_above_hull_meV_per_atom": 0, "magnetic_order": "none"}, "notes_on_the_results": {"notes": ["The conductivity would be 3% higher without four-phonon scattering, and unchanged in the relaxation-time approximation.", "Our own correction for the longest sound waves, which phono3py's mesh samples poorly, gives 11% of the conductivity.", "The grains' walls are taken to scatter every phonon. The conductivity in grains includes 0.28 W/(m K) of tunnelling, which was calculated again with the walls' scattering added to the modes' widths. The values by axis within one grain include tunnelling.", "By the fitted force constants, the lowest optical mode at Γ is 117 cm⁻¹, moving the atoms mostly perpendicular to c, with 84% of its kinetic energy on Sb; and the lowest mode of the waves that double the cell, at the zone-boundary point q = (0, 0, 1), is 79 cm⁻¹, moving the atoms mostly perpendicular to c, with 63% of its kinetic energy on Sb and 23% on Ni. A mode can be low because its atoms are heavy, so these shares needn't show which atom is held most loosely.", "A separate calculation of its harmonic spectrum, by frozen waves, found no imaginary mode at its own wavevectors.", "The remaining notes are on the crystal's structure and ground state.", "Without spin–orbit coupling, a narrow gap in r²SCAN of a compound of Sb, Te, Hg or Tl can be too wide as well as too narrow."]}, "run_times": {"this_property": ["Drawing of randomly displaced supercells: 2 s on 4 vCPUs (AMD EPYC).", "r²SCAN single point, 122 runs: from 19 s (36 atoms, 40 k-points) to 89 s (60 atoms, 24 k-points) on 16 vCPUs, summing to 89 min.", "r²SCAN DFPT permittivity and Born charges with their ground state (12 atoms, 200 k-points, further k-points of its own for the field's response): 40 s on 16 vCPUs (AMD EPYC).", "phono3py and FourPhonon, phonon Boltzmann transport with three-phonon scattering and randomly sampled four-phonon processes, after a fit of force constants to given forces (12 atoms, 810 three-phonon q-points): 4.2 min on 16 vCPUs (Intel Xeon).", "Together these used 25 vCPU-hours."]}}